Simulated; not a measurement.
{"formula": "BaCu4VO(PO4)4", "space_group": "P42_12", "property": "magnetic ground state among collinear orders", "method": {"name": "r²SCAN+U (U = 1 eV on V)", "program": "dft", "known_error": "On oxides and halides with a U in our tests, it told rightly whether a magnet has a net moment or is an antiferromagnet in 158 of 184, missed measured ordered moments by 0.3 μB on average, and gave an order to 10 of 11 that really have none. Its competing phases and elements may have used one too. Put on one zero, their energies agreed within 0.13 meV per atom in nine of ten, but about one magnetic run in fifty ended in another state."}, "notes": ["The moments are spins alone, and a site's is that within a sphere whose radius is about 0.4 of its atom's shortest bond.", "A label such as O1 counts that element's sites, in the structure's order."], "caution": "Some of these results are doubtful; see the notes after them.", "values": {"magnetic_order": "antiferromagnetic", "kind_of_order_is_decided_in_this_method": true, "net_moment_μB_per_formula_unit": 0.0, "site_moments_μB": {"Cu": [0.68, -0.68], "V": [0.72, -0.72], "O1": [0.1, -0.1], "O3": [0.06, -0.06], "O5": [0.05, -0.05]}, "list_of_orders": [{"order": "the ground state's order (spins opposed in all of the Cu–Cu pairs at 3.17 Å, half at 3.64 Å and half of the V–V pairs at 6.76 Å)", "energy_meV_per_magnetic_atom": -14.2}, {"order": "spins opposed in all of the Cu–Cu pairs at 3.17 Å, none at 3.64 Å and none of the V–V pairs at 6.76 Å", "energy_meV_per_magnetic_atom": -11.8}, {"order": "spins opposed in all of the Cu–Cu pairs at 3.17 Å, none at 3.64 Å and all of the V–V pairs at 6.76 Å", "energy_meV_per_magnetic_atom": -11.8}, {"order": "Cu opposed to V", "energy_meV_per_magnetic_atom": -8.5}, {"order": "parallel spins", "energy_meV_per_magnetic_atom": 0}]}, "structure": {"cell": {"a": 9.558, "c": 7.192}, "sites": [["Ba", "2a", 0, 0, 0], ["Cu", "8g", 0.0167, 0.2653, 0.4048], ["V", "2c", 0, 0.5, 0.9782], ["P", "8g", 0.1865, 0.7221, 0.7378], ["O", "2c", 0, 0.5, 0.2048], ["O", "8g", 0.0986, 0.6695, 0.9008], ["O", "8g", 0.1197, 0.8409, 0.2722], ["O", "8g", 0.1329, 0.6532, 0.5525], ["O", "8g", 0.1584, 0.1836, 0.2438]], "relaxed_in": "r²SCAN+U (U = 1 eV on V)", "starting_structure": "a measured one from the Crystallography Open Database"}, "ground_state": {"method": "r²SCAN+U", "program": "dft", "energy_above_hull_meV_per_atom": 0}, "notes_on_the_results": {"notes": ["By their coarse meshes of k-points, the list's energies can be several meV off.", "Spins are opposed in all of the Cu–Cu pairs at 3.18 Å and in half at 3.63 Å.", "This is the lowest state found from 77 collinear starts. The list's distances and energies, per Cu or V atom, are from rougher runs with fewer k-points, on the structure relaxed from parallel spins. With the two compared states relaxed and with the full k-points, this state lies 14.7 meV per Cu or V atom below parallel spins. The list leaves out further states, from −11.1 up.", "The electrons with a U may settle in several states, and this is the lowest that a search found in this cell.", "The crystal has moments on Cu, which has no U, and in our tests on such compounds the gap in r²SCAN+U was typically a third of HSE06's."]}}